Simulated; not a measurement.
{"formula": "SbSiTe3", "space_group": "R-3", "property": "quasiparticle band gap", "method": {"name": "G₀W₀ from r²SCAN, without phonons or spin–orbit coupling, but for the values that name the coupling", "program": "dft", "known_error": "In our tests on 16 semiconductors with heavy atoms, none an oxide, G₀W₀ from r²SCAN missed the measured band gap by 0.2 eV on average without spin–orbit coupling, and by 0.13 with it."}, "notes": ["Those differ slightly, which adds to the error of any difference between the runs, and can by itself fail a check.", "For the gap with spin–orbit coupling, each band edge is moved as the coupling moves it in r²SCAN.", "The DFT code gives the quasiparticle levels, and our own scripts extrapolate them in plane waves and k-points and interpolate them onto a denser mesh of k-points.", "Coordinates of k are in the reciprocal axes of the conventional cell."], "structure": {"cell": {"a": 7.204, "c": 21.642}, "sites": [["Sb", "6c", 0, 0, 0.1666], ["Si", "6c", 0, 0, 0.4468], ["Te", "18f", -0.0001, 0.3321, 0.5904]], "relaxed_in": "r²SCAN+rVV10", "starting_structure": "a calculated one from the Open Quantum Materials Database"}, "values": {"band_gap_eV": 1.02, "gap_type": "direct", "valence_top_at": "zone-boundary point k = (0, 0, 1.5)", "conduction_bottom_at": "zone-boundary point k = (0, 0, 1.5)", "least_direct_gap_eV": 1.02, "numerical_error_eV": 0.06, "quasiparticle_weight_at_valence_top": 0.76, "quasiparticle_weight_at_conduction_bottom": 0.77, "gap_between_the_same_states_in_r²SCAN_eV": 0.74, "gap_between_the_same_states_with_bare_exchange_eV": 4.5, "band_gap_with_spin_orbit_eV": 0.79, "least_direct_gap_with_spin_orbit_eV": 0.79}, "measured": ["Measured: band gap 0.6 eV (powder, optical absorption edge)."], "ground_state": {"method": "r²SCAN+rVV10", "program": "dft", "energy_above_hull_meV_per_atom": 0, "band_gap_eV": 0.72, "band_gap_with_spin_orbit_eV": 0.5, "magnetic_order": "none"}, "notes_on_the_results": {"notes": ["G₀W₀ starts from r²SCAN without rVV10, whose gap on this structure is 0.73 eV.", "On 50 k-points, with the screening and the empty bands cut off at 100 eV, G₀W₀'s gap is an unconverged 0.99 eV. Extrapolating the mesh, from 16 and 50 points, changes that by −0.01 eV. Extrapolating the basis, by runs with harder PAW files and cutoffs of up to 260 eV on a coarser mesh, and by a remainder that is fitted to higher cutoffs in small cells, changes it by +0.04 eV. The numerical error is about ±0.06 eV, mostly from the basis."]}, "run_times": {"this_property": ["G₀W₀@r²SCAN quasiparticle energies with their ground state (10 atoms, 16 k-points, 803 bands, 100 eV screening cutoff): 6 s on 16 vCPUs (AMD EPYC).", "G₀W₀@r²SCAN quasiparticle energies with their ground state (10 atoms, 50 k-points, 803 bands, 100 eV screening cutoff): 19 s on 60 vCPUs (AMD EPYC).", "G₀W₀@r²SCAN quasiparticle energies with their ground state (10 atoms, 4 k-points, 803 bands, 100 eV screening cutoff): 8 s on 4 vCPUs (AMD EPYC).", "G₀W₀@r²SCAN quasiparticle energies with their ground state (10 atoms, 4 k-points, 865 bands, 105 eV screening cutoff): 65 s on 4 vCPUs (AMD EPYC).", "G₀W₀@r²SCAN quasiparticle energies with their ground state (10 atoms, 4 k-points, 1,634 bands, 165 eV screening cutoff): 81 s on 16 vCPUs (AMD EPYC).", "G₀W₀@r²SCAN quasiparticle energies with their ground state (10 atoms, 4 k-points, 3,160 bands, 260 eV screening cutoff): 4.8 min on 60 vCPUs (AMD EPYC).", "r²SCAN+rVV10 single point with band energies, 2 runs (10 atoms, 81 k-points): 9 s (bands at 8 k-points) and 12 s (bands at 1 k-point) on 4 vCPUs.", "r²SCAN single point, 2 runs (10 atoms): 11 s (32 k-points) and 14 s (5×5×5 k-mesh) on 4 vCPUs (Intel Xeon).", "r²SCAN single point with band energies, 5 runs (10 atoms, 81 k-points): from 9 s (bands at 1 k-point) to 41 s (bands at 90 k-points) on 4 vCPUs (Intel Xeon), summing to 1.7 min.", "r²SCAN+SOC single point with band energies (10 atoms, 4×4×4 k-mesh, with a search for the band edges over many further k-points): 40 s on 4 vCPUs (Intel Xeon Platinum 8488C).", "Together these used 5.8 vCPU-hours."]}}